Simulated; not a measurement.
{"formula": "CaLaTe2", "space_group": "P6_3/mmc", "property": "optical response and colour of a metal", "method": {"name": "r²SCAN+rVV10", "program": "dft", "known_error": "In our tests on 21 metals, its reflectance near 633 nm missed the measured one by 4 percentage points in the median, but by 19 to 28 in copper, TiN and AuAl₂, and in an earlier test by 38 in VN."}, "notes": ["The spectrum is that of independent particles, without local fields or spin–orbit coupling. The free electrons' damping isn't calculated, but taken as 0.1 eV. The transitions between bands are smeared by 0.1 eV, and their lifetimes, which would smooth peaks and dips, are left out.", "A reflectance is a flat surface's at normal incidence, and the colour is that of its mirror reflection in daylight. They and ε are means over polarisations. The film is free-standing and has that mean ε, and the sunlight is AM1.5G. The sphere is far smaller than the wavelength, and a value for a range is a mean over photon energy. The dip is the lowest clear local minimum from 390 to 750 nm, and its place is only rough.", "These are the figures of the magnetic order that is given, and can change much with that order. The plasma energy and colour can be far off if the moments are false. r²SCAN+rVV10 misplaces the f levels of La, so the transitions from or to them are unreliable.", "The remaining notes are on the crystal's structure and ground state.", "r²SCAN+rVV10 can give a metal moments that are too large, or that the real one lacks, and can choose the wrong order."], "caution": "Some of these results are doubtful; see the notes after them.", "values": {"unscreened_plasma_energy_of_free_electrons_eV": null, "polarisation_of_plasmon_and_onset": "none, as they are those of the mean ε", "lowest_plasmon_eV": null, "interband_onset_eV": 0.59, "reflectance_percent": {"450 nm": 26, "550 nm": 25, "633 nm": 18, "650 nm": 16}, "permittivity_at_633_nm": {"ε1": 5.3, "ε2": 1.9}, "dip_in_reflectance": {"wavelength_nm": 670, "reflectance_percent": 15}, "interband_ε2": {"0.5 eV": 0.13, "0.75 eV": 7.0, "1 eV": 16, "1.25 eV": 6.3, "1.5 eV": 9.6, "2 eV": 1.8, "3 eV": 5.2, "5 eV": 9.3}, "colour_CIELAB": {"L*": 55, "a*": -6, "b*": -4, "C*": 7}, "sunlight_absorbed_by_an_opaque_piece_percent": 70, "daylight_through_a_10_nm_film_percent": 69, "width_of_hyperbolic_range_eV": 0.0, "absorption_of_a_small_sphere_in_water_um2_per_um3": {"400 to 700 nm": 6.8, "700 to 1350 nm": 8.6}, "mean_interband_ε2_from_800_to_2500_nm": 8.4}, "structure": {"cell": {"a": 4.413, "c": 15.61}, "sites": [["Ca", "2a", 0, 0, 0], ["La", "2c", "1/3", "2/3", 0.25], ["Te", "4f", "1/3", "2/3", 0.6177]], "relaxed_in": "r²SCAN+rVV10", "starting_structure": "a calculated one from the Alexandria database"}, "ground_state": {"method": "r²SCAN+rVV10", "program": "dft", "energy_above_hull_meV_per_atom": 44, "magnetic_order": "antiferromagnetic"}, "notes_on_the_results": {"notes": ["In this method it is a semimetal, whose few free carriers depend on how the Fermi level is smeared. Their plasma energy comes out about 0.7 eV (0.6 across c and 0.7 along c), which is too rough to count as a value, and the plasmon gets none either.", "Up to 8 eV, the mean ε₂ of the transitions between bands has 5 peaks, of which the lowest in energy and the most prominent are 19 at 0.9 eV, 9.5 at 1.5 eV, 10 at 4.4 eV and 11 at 5.4 eV. It first reaches 1 at 0.59 eV.", "Between 0.5 and 5 eV, a small sphere of it in water absorbs with its most prominent peak at 1.11 eV, where its cross-section for each volume is 21 μm² per μm³ and ε is −3.0 + 2.2i for the polarisation that absorbs most. By 5 eV that cross-section has risen further, to 33. The sphere's plasmon needs ε₁ near −3.5 and a small ε₂.", "From 0.92 eV to 1.15 eV, ε₁ is negative for one polarisation and positive for another, and that is the widest of several such stretches. But to count as hyperbolic it has to be larger in size than ε₂ in both, and no such range is 0.05 eV wide. Within that stretch it comes nearest at 1.13 eV, where ε is 7.8 + 9.7i across c and −1.5 + 1.5i along c.", "The remaining notes are on the crystal's structure and ground state.", "The ground state's bands, in r²SCAN+rVV10, touch or overlap only slightly, and that functional can close a real gap."]}, "run_times": {"this_property": ["r²SCAN+rVV10 single point with independent-particle optics (8 atoms, 484 k-points, 159 bands, k·p interpolation between the k-points, spin-polarised): 1.8 min on 16 vCPUs (Intel Xeon)."]}}